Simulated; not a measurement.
{"formula": "(ClO2)GeF5", "space_group": "C222_1", "property": "dielectric response", "method": {"name": "r²SCAN perturbation theory for the field, and r²SCAN+rVV10 finite displacements for the vibrations, at 0 K", "program": "dft", "known_error": "In our tests against measurements, in r²SCAN, electronic permittivities of main-group and closed-shell compounds were typically 4% too high (65 crystals)."}, "notes": ["The indices and the reflectance, at normal incidence, hold well below the gap and above the vibrations, and the polarisability is by Clausius and Mossotti's relation. A single permittivity is a mean over directions, and the single index and the reflectance follow from the mean electronic permittivity. The principal indices are listed lowest first, and the birefringence is their spread.", "Tensors have x along a and y in the plane of a and b, and a Born tensor is that of the atom at its site's listed position, with a row for each direction of the field. An element's sites are numbered in the structure's order.", "The listed frequencies are harmonic, at Γ and transverse, with each degenerate set given once, and a negative one is imaginary. Stability away from Γ wasn't calculated.", "The remaining notes are on the crystal's structure and ground state.", "The gap of a halide in r²SCAN+rVV10 is typically 25 to 35% too narrow, by our tests."], "caution": "Some of these results are doubtful; see the notes after them.", "structure": {"cell": {"a": 7.408, "b": 14.515, "c": 8.811}, "sites": [["Ge", "8c", 0.1153, 0.1155, 0.433], ["Cl", "4b", 0, 0.3879, 0.25], ["Cl", "4b", 0, 0.725, 0.25], ["O", "8c", 0.0693, 0.3244, 0.6249], ["O", "8c", 0.0928, 0.4369, 0.3643], ["F", "4a", 0.9755, 0, 0], ["F", "4b", 0, 0.0805, 0.25], ["F", "8c", 0.087, 0.1622, 0.0026], ["F", "8c", 0.1844, 0.2213, 0.3472], ["F", "8c", 0.1952, 0.4429, 0.8667], ["F", "8c", 0.2211, 0.1394, 0.6131]], "relaxed_in": "r²SCAN+rVV10", "starting_structure": "a calculated one from the Materials Project"}, "values": {"static_permittivity": null, "electronic_permittivity": 2.47, "ionic_permittivity": null, "refractive_index": 1.57, "principal_refractive_indices": [1.476, 1.59, 1.642], "birefringence": 0.166, "reflectance_below_the_gap": 0.049, "electronic_polarisability_Å3_per_formula_unit": 9.29, "static_permittivity_tensor": null, "electronic_permittivity_tensor": [[2.7, 0, 0], [0, 2.18, 0], [0, 0, 2.53]], "born_charges_e": [{"site": "Ge", "mean": 3.84, "tensor": [[3.62, 0.5, 0.66], [0.12, 3.7, -0.26], [0.17, -0.04, 4.2]]}, {"site": "Cl1", "mean": 2.29, "tensor": [[2.59, 0, -0.32], [0, 1.75, 0], [-0.4, 0, 2.52]]}, {"site": "Cl2", "mean": 2.28, "tensor": [[2.82, 0, 0.09], [0, 1.59, 0], [-0.33, 0, 2.44]]}, {"site": "O1", "mean": -0.41, "tensor": [[-0.37, -0.15, 0.09], [-0.02, -0.22, -0.05], [0.05, 0.24, -0.64]]}, {"site": "O2", "mean": -0.4, "tensor": [[-0.35, -0.18, -0.17], [-0.05, -0.3, -0.08], [-0.19, -0.28, -0.57]]}, {"site": "F1", "mean": -1.15, "tensor": [[-0.74, 0, 0], [0, -1.92, -0.5], [0, -0.43, -0.8]]}, {"site": "F2", "mean": -1.19, "tensor": [[-1.09, 0, -0.99], [0, -0.66, 0], [-0.64, 0, -1.83]]}, {"site": "F3", "mean": -1.02, "tensor": [[-1.25, -0.14, 0.07], [-0.26, -0.85, 0.17], [0.04, 0.13, -0.97]]}, {"site": "F4", "mean": -1.07, "tensor": [[-1.23, -0.36, 0.22], [-0.1, -1.1, 0.25], [0.29, 0.36, -0.89]]}, {"site": "F5", "mean": -0.88, "tensor": [[-0.97, 0.1, -0.1], [0.1, -0.91, 0.03], [-0.19, 0.02, -0.77]]}, {"site": "F6", "mean": -1.17, "tensor": [[-1.26, 0.01, -0.68], [0.15, -0.72, -0.05], [-0.58, -0.18, -1.53]]}], "infrared_active_frequencies_cm-1": [-16, 28, 35, 54, 73, 79, 81, 87, 88, 92, 93, 104, 104, 108, 115, 120, 122, 127, 128, 135, 137, 143, 143, 158, 165, 167, 167, 172, 176, 187, 194, 203, 204, 209, 218, 232, 235, 246, 248, 253, 262, 269, 276, 280, 299, 302, 306, 323, 330, 338, 340, 342, 349, 351, 372, 397, 441, 493, 500, 520, 522, 529, 532, 541, 551, 560, 565, 578, 652, 658, 668, 711, 714, 716, 1123, 1130, 1352, 1352, 1361, 1367], "permittivity_that_each_adds": null, "other_optical_frequencies_cm-1": [80, 86, 99, 106, 135, 160, 172, 183, 187, 208, 227, 293, 319, 331, 339, 370, 402, 515, 523, 539, 563, 650, 715, 1123, 1131], "highest_polar_longitudinal_frequency_cm-1": 1369}, "ground_state": {"method": "r²SCAN+rVV10", "program": "dft", "energy_above_hull_meV_per_atom": 0, "magnetic_order": "none"}, "notes_on_the_results": {"notes": ["The static permittivity is too unsure to count as a result. A polar vibration, at 16i cm⁻¹, is too near zero to tell whether the crystal would distort, since for such a vibration a real frequency under 24 cm⁻¹ can't be told from an imaginary one. From the electrons and the real vibrations alone, the static permittivity would be 42.9 along a, 5.16 along b and 13.9 along c, with a mean of 20.7. That leaves out a polar vibration that came out imaginary or at zero, so a real crystal's value may be far higher for a field along that vibration's dipole.", "The lowest optical vibration's kinetic energy is 76% Cl and 14% F, and the highest one's 59% O and 41% Cl.", "By site, the lowest vibration's kinetic energy is 66% Cl2."]}, "run_times": {"this_property": ["r²SCAN+rVV10 finite-difference Γ-point phonons with their ground state (36 atoms, 36 k-points): 12 min on 16 vCPUs (Intel Xeon).", "r²SCAN DFPT permittivity and Born charges with their ground state (36 atoms, 36 k-points, further k-points of its own for the field's response): 82 s on 16 vCPUs (Intel Xeon).", "Together these used 3.5 vCPU-hours."]}}